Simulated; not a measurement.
{"formula": "YFe3", "space_group": "R-3m", "property": "cell", "units": {"volume": "Å³ per atom", "a": "Å", "c": "Å"}, "notes": ["A calculated cell leaves out zero-point and thermal expansion, unless its method names them.", "The starting structure is a calculated one from the Materials Project, with 12 atoms in the primitive cell.", "Each ground state has the lowest of a few collinear magnetic orders, which needn't be the real crystal's.", "A method without structure_from relaxed the crystal itself. Its time sums all of its runs on this crystal, with any search of magnetic orders. A method with structure_from starts from that ground state, whose runs its time leaves out, and so does one with relaxed_again_from, which then relaxes the crystal by its own method. Runs on elements and free atoms, which many crystals share, are mostly left out too. Machines differ, so like runs' times can differ severalfold. K-points are counted before symmetry."], "calculated": {"learned potentials": [{"method": "MACE-MPA-0 (a learned potential that was trained on PBE), at its own relaxed structure and not DFT's", "program": "UPET 0.3.1; MACE 0.3.16; ASE 3.30", "calculation": "a look by learned potentials", "values": {"volume": 15.55}, "vCPU_hours": 0.4, "longest_run": "The learned potentials MACE-MPA-0, PET-MAD, PET-OMat and PET-OMATPES, relaxation in each (38 atoms): 38 s on 4 vCPUs (AMD EPYC)", "time_is_shared_with": ["PET-OMATPES", "PET-OMat"]}, {"method": "PET-OMat (a learned potential that was trained on PBE), at its own relaxed structure and not DFT's", "program": "UPET 0.3.1; MACE 0.3.16; ASE 3.30", "calculation": "a look by learned potentials", "values": {"volume": 15.06}, "vCPU_hours": 0.4, "longest_run": "The learned potentials MACE-MPA-0, PET-MAD, PET-OMat and PET-OMATPES, relaxation in each (38 atoms): 38 s on 4 vCPUs (AMD EPYC)", "time_is_shared_with": ["PET-OMATPES", "MACE-MPA-0"]}, {"method": "PET-OMATPES (a learned potential that was trained on r²SCAN), at its own relaxed structure and not DFT's", "program": "UPET 0.3.1; MACE 0.3.16; ASE 3.30", "calculation": "a look by learned potentials", "values": {"volume": 15.71}, "vCPU_hours": 0.4, "longest_run": "The learned potentials MACE-MPA-0, PET-MAD, PET-OMat and PET-OMATPES, relaxation in each (38 atoms): 38 s on 4 vCPUs (AMD EPYC)", "time_is_shared_with": ["PET-OMat", "MACE-MPA-0"]}], "the local density approximation": [{"method": "LDA", "program": "our DFT code", "values": {"volume": 13.58, "a": 4.893, "c": 23.58}, "magnetic_order": "ferromagnetic", "vCPU_hours": 4.7, "longest_run": "Our DFT code, LDA single point, with its SCF unconverged (12 atoms, 196 k-points, spin-polarised, light settings): 5.6 min on 4 vCPUs (AMD EPYC)"}], "GGAs": [{"method": "BLYP", "program": "our DFT code", "values": {"volume": 15.78, "a": 5.17, "c": 24.553}, "magnetic_order": "ferromagnetic", "vCPU_hours": 4.1, "longest_run": "Our DFT code, BLYP single point (12 atoms, 196 k-points, spin-polarised, light settings): 7.2 min on 4 vCPUs (AMD EPYC)"}, {"method": "PBE", "program": "VASP 6.6.1", "values": {"volume": 15.11, "a": 5.087, "c": 24.26}, "magnetic_order": "ferromagnetic"}, {"method": "PBE", "program": "our DFT code", "values": {"volume": 15.11, "a": 5.088, "c": 24.265}, "magnetic_order": "ferromagnetic", "vCPU_hours": 1.1, "longest_run": "Our DFT code, PBE single point (12 atoms, 196 k-points, spin-polarised, light settings): 3.6 min on 4 vCPUs (AMD EPYC)"}, {"method": "PBEsol", "program": "our DFT code", "values": {"volume": 14.23, "a": 4.982, "c": 23.826}, "magnetic_order": "ferromagnetic", "vCPU_hours": 7.2, "longest_run": "Our DFT code, PBEsol single point (24 atoms, 256 k-points, spin-polarised): 8.3 min on 16 vCPUs (AMD EPYC)"}, {"method": "PBEsol", "program": "VASP 6.6.1", "values": {"volume": 14.21, "a": 4.981, "c": 23.815}, "magnetic_order": "ferromagnetic"}, {"method": "revPBE", "program": "our DFT code", "values": {"volume": 15.71, "a": 5.163, "c": 24.51}, "magnetic_order": "ferromagnetic", "vCPU_hours": 2.1, "longest_run": "Our DFT code, revPBE single point, with its SCF unconverged (12 atoms, 196 k-points, spin-polarised, light settings): 4.8 min on 4 vCPUs (AMD EPYC)"}, {"method": "RPBE", "program": "our DFT code", "values": {"volume": 15.91, "a": 5.187, "c": 24.584}, "magnetic_order": "ferromagnetic", "vCPU_hours": 2.4, "longest_run": "Our DFT code, RPBE single point, with its SCF unconverged (12 atoms, 196 k-points, spin-polarised, light settings): 5.2 min on 4 vCPUs (AMD EPYC)"}], "GGAs with dispersion forces": [{"method": "BEEF-vdW", "program": "VASP 6.6.1", "values": {"volume": 15.71, "a": 5.165, "c": 24.488}, "magnetic_order": "ferromagnetic"}, {"method": "optB86b-vdW", "program": "VASP 6.6.1", "values": {"volume": 14.6, "a": 5.029, "c": 24.005}, "magnetic_order": "ferromagnetic"}, {"method": "PBE+D3", "program": "our DFT code", "values": {"volume": 14.56, "a": 5.024, "c": 23.983}, "magnetic_order": "ferromagnetic", "vCPU_hours": 2.6, "longest_run": "Our DFT code, PBE+D3 single point, with its SCF unconverged (12 atoms, 196 k-points, spin-polarised, light settings): 5.6 min on 4 vCPUs (AMD EPYC)"}, {"method": "rev-vdW-DF2", "program": "VASP 6.6.1", "values": {"volume": 14.63, "a": 5.032, "c": 24.019}, "magnetic_order": "ferromagnetic"}, {"method": "revPBE+D3", "program": "our DFT code", "values": {"volume": 14.52, "a": 5.016, "c": 23.999}, "magnetic_order": "ferromagnetic", "vCPU_hours": 2.1, "longest_run": "Our DFT code, revPBE+D3 single point, with its SCF unconverged (12 atoms, 196 k-points, spin-polarised, light settings): 5.5 min on 4 vCPUs (AMD EPYC)"}, {"method": "rVV10", "program": "VASP 6.6.1", "values": {"volume": 15.14, "a": 5.089, "c": 24.299}, "magnetic_order": "ferromagnetic"}, {"method": "vdW-DF-cx", "program": "VASP 6.6.1", "values": {"volume": 14.38, "a": 5.004, "c": 23.873}, "magnetic_order": "ferromagnetic"}, {"method": "vdW-DF2", "program": "VASP 6.6.1", "values": {"volume": 16.18, "a": 5.212, "c": 24.757}, "magnetic_order": "ferromagnetic"}, {"method": "vdW-DF3-opt2", "program": "VASP 6.6.1", "values": {"volume": 14.53, "a": 5.02, "c": 23.973}, "magnetic_order": "ferromagnetic"}], "meta-GGAs": [{"method": "LAK", "program": "VASP 6.6.1", "values": {"volume": 17.14, "a": 5.33, "c": 25.078}, "magnetic_order": "ferrimagnetic"}, {"method": "MS2", "program": "VASP 6.6.1", "notes": ["In our tests on magnetic metals, MS2's runs in VASP on one structure settled in states up to 0.17 eV per atom apart."], "values": {"volume": 14.9, "a": 5.078, "c": 24.019}, "magnetic_order": "ferromagnetic"}, {"method": "revTPSS", "program": "VASP 6.6.1", "values": {"volume": 14.54, "a": 5.024, "c": 23.95}, "magnetic_order": "ferromagnetic"}, {"method": "r²SCAN", "program": "our DFT code", "values": {"volume": 15.77, "a": 5.188, "c": 24.366}, "magnetic_order": "ferrimagnetic", "vCPU_hours": 1.4, "H100_GPU_hours": 0.0021, "longest_run": "Our DFT code, r²SCAN single point (24 atoms, 100 k-points, spin-polarised, light settings): 2.3 min on 4 vCPUs (Intel Xeon 6975P-C)"}, {"method": "r²SCAN", "program": "VASP 6.6.1", "values": {"volume": 15.77, "a": 5.189, "c": 24.343}, "magnetic_order": "ferrimagnetic"}, {"method": "r²SCAN", "program": "ABINIT 10.8.3", "values": {"volume": 15.78, "a": 5.189, "c": 24.361}, "magnetic_order": "ferrimagnetic"}, {"method": "r²SCAN+D3", "program": "our DFT code", "values": {"volume": 15.53, "a": 5.158, "c": 24.258}, "magnetic_order": "ferrimagnetic", "vCPU_hours": 1.5, "longest_run": "Our DFT code, r²SCAN+D3 single point (12 atoms, 196 k-points, spin-polarised, light settings): 29 s on 4 vCPUs (AMD EPYC)"}, {"method": "r²SCAN+D4", "program": "our DFT code", "values": {"volume": 15.64, "a": 5.172, "c": 24.308}, "magnetic_order": "ferrimagnetic", "vCPU_hours": 2.0, "longest_run": "Our DFT code, r²SCAN+D4 single point (24 atoms, 128 k-points, spin-polarised, light settings): 72 s on 16 vCPUs (Intel Xeon)"}, {"method": "r²SCAN+rVV10", "program": "our DFT code", "values": {"volume": 15.58, "a": 5.164, "c": 24.281}, "magnetic_order": "ferrimagnetic", "vCPU_hours": 2.2, "longest_run": "Our DFT code, r²SCAN+rVV10 relaxation (12 atoms, 196 k-points, spin-polarised, 3 steps): 46 s on 16 vCPUs (AMD EPYC)"}], "hybrid functionals": [{"method": "B3LYP", "program": "our DFT code", "values": {"volume": 16.62, "a": 5.297, "c": 24.619}, "magnetic_order": "ferrimagnetic", "vCPU_hours": 15, "H100_GPU_hours": 0.0021, "longest_run": "Our DFT code, B3LYP single point (12 atoms, 64 k-points, spin-polarised): 16 min on 16 vCPUs (Intel Xeon)"}, {"method": "HSE06", "program": "our DFT code", "values": {"volume": 16.91, "a": 5.319, "c": 24.85}, "magnetic_order": "ferrimagnetic", "vCPU_hours": 7.0, "H100_GPU_hours": 0.0021, "longest_run": "Our DFT code, HSE06 relaxation (12 atoms, 64 k-points, spin-polarised, 6 steps): 8.1 min on 16 vCPUs (AMD EPYC)"}, {"method": "HSE06+D3", "program": "our DFT code", "values": {"volume": 16.09, "a": 5.232, "c": 24.426}, "magnetic_order": "ferrimagnetic", "vCPU_hours": 10, "longest_run": "Our DFT code, HSE06+D3 relaxation (12 atoms, 64 k-points, spin-polarised, 6 steps): 11 min on 16 vCPUs (AMD EPYC)"}, {"method": "HSEsol", "program": "our DFT code", "values": {"volume": 16.16, "a": 5.248, "c": 24.397}, "magnetic_order": "ferrimagnetic", "vCPU_hours": 7.0, "H100_GPU_hours": 0.0021, "longest_run": "Our DFT code, HSEsol relaxation (12 atoms, 64 k-points, spin-polarised, 5 steps): 6.1 min on 16 vCPUs (AMD EPYC)"}, {"method": "r²SCAN0", "program": "our DFT code", "values": {"volume": 17.1, "a": 5.323, "c": 25.089}, "magnetic_order": "ferrimagnetic", "vCPU_hours": 25, "H100_GPU_hours": 0.0021, "longest_run": "Our DFT code, r²SCAN0 relaxation (12 atoms, 64 k-points, spin-polarised, 9 steps): 28 min on 16 vCPUs (AMD EPYC)"}, {"method": "r²SCANh", "program": "our DFT code", "values": {"volume": 16.22, "a": 5.244, "c": 24.51}, "magnetic_order": "ferrimagnetic", "vCPU_hours": 11, "H100_GPU_hours": 0.0021, "longest_run": "Our DFT code, r²SCANh relaxation (12 atoms, 64 k-points, spin-polarised, 6 steps): 10 min on 16 vCPUs (AMD EPYC)"}]}, "without_a_value": [{"methods": ["PBE0 in our DFT code"], "why": "It gave no result. The electrons did not reach self-consistency."}, {"methods": ["AM05 in VASP"], "why": "Our set-up doesn't run it."}, {"methods": ["optB88-vdW in VASP"], "why": "Our set-up doesn't run it."}, {"methods": ["PBE+U in our DFT code"], "why": "Our set-up doesn't run it: PBE+U's Hubbard U and elements' energies were fitted to oxides, and don't hold in an alloy."}, {"methods": ["SCAN in VASP"], "why": "Our set-up doesn't run it."}, {"methods": ["r²SCAN-L in VASP"], "why": "Our set-up doesn't run it."}, {"methods": ["OFR2 in VASP"], "why": "Our set-up doesn't run it."}]}